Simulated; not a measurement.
{"formula": "SrAgIn2", "space_group": "Cmcm", "property": "relaxed structure and formation energy", "method": {"name": "r²SCAN", "program": "dft", "known_error": "On alloys and other crystals with few anions or none in our tests, it missed measured formation enthalpies by 0.05 eV per atom and volumes by 1.5% on average. Its competing phases and elements may have used one too. Put on one zero, their energies agreed within 0.13 meV per atom in nine of ten, but about one magnetic run in fifty ended in another state."}, "notes": ["A learned potential took the relaxation's first steps, and DFT finished it. No distortion of lower symmetry was looked for, except any that an order of spins or orbitals brings, so the crystal may be unstable against one.", "The hull is built from a list of measured and predicted phases of these elements, in the same method. Most of those were relaxed by a learned potential and then loosely by DFT, which in a few left the potential's cell as it was.", "In our tests the cohesive energies of 22 transition metals missed by 0.4 eV per atom on average, and a compound carries its elements' errors in proportion.", "The states at the Fermi level are averaged over about 0.1 eV.", "The formation energy is relative to fcc Sr (ferromagnetic in r²SCAN, unlike the real metal; the moments lower that metal by about 8 meV per Sr atom), fcc Ag and tetragonal In.", "Our list of phases has no other structure of this formula, so none was compared."], "structure": {"cell": {"a": 4.816, "b": 11.277, "c": 7.664}, "sites": [["Sr", "4c", 0, 0.0781, 0.25], ["Ag", "4c", 0, 0.7902, 0.25], ["In", "8f", 0, 0.364, 0.0552]], "relaxed_in": "r²SCAN", "before_relaxation": {"source": "a calculated one from the Alexandria database", "space_group": "Cmcm", "cell": {"a": 4.833, "b": 11.397, "c": 7.745}, "sites": [["Sr", "4c", 0, 0.0777, 0.25], ["Ag", "4c", 0, 0.7896, 0.25], ["In", "8f", 0, 0.364, 0.0539]]}}, "values": {"formation_energy_eV_per_atom": -0.443, "energy_above_hull_meV_per_atom": 23, "cohesive_energy_eV_per_atom": 2.81, "band_gap_eV": 0.0, "states_at_fermi_level_per_eV_per_atom": 0.32, "unenhanced_sommerfeld_coefficient_mJ_per_K2_per_mol_of_atoms": 0.76, "density_g_per_cm3": 6.78, "volume_Å3_per_atom": 26.01, "magnetic_order": "none", "dimensions_of_bonding": 3, "is_polar": false, "nearest_neighbours_Å": {"Ag–In": 2.91, "Sr–Ag": 3.25}, "neighbours": {"Sr": "3 Ag (1 at 3.25 and 2 at 3.39 Å) and 10 In (4 at 3.42, 2 at 3.55 and 4 at 3.72 Å)", "Ag": "6 In (2 at 2.91 and 4 at 2.95 Å) and 3 Sr (1 at 3.25 and 2 at 3.39 Å)", "In": "3 Ag (1 at 2.91 and 2 at 2.95 Å), 2 In at 2.99 and 3.18 Å and 5 Sr (2 at 3.42, 1 at 3.55 and 2 at 3.72 Å) [2 more In at 3.62 Å]"}, "lowest_mixture_of_other_formulas": [{"formula": "SrIn2", "space_group": "P6_3/mmc", "share_of_atoms": 0.75, "formation_energy_eV_per_atom": -0.621, "structure_is_from": "the Materials Project"}, {"formula": "Ag", "share_of_atoms": 0.25}], "energy_above_that_mixture_meV_per_atom": 23}, "notes_on_the_results": {"notes": ["The relaxed crystal is itself among the listed phases, one from OQMD.", "No moments survive from a start with parallel spins."]}, "run_times": {"relaxation_and_ground_state": ["The learned potential PET-MAD, first guess at the structure, which DFT may not use (8 atoms): 10 s on 4 vCPUs (Intel Xeon).", "r²SCAN single point, 4 runs (8 atoms): from 12 s (162 k-points, light settings) to 31 s (540 k-points) on 4 vCPUs (AMD EPYC), summing to 82 s.", "r²SCAN relaxation, 2 runs (8 atoms, 6 steps): 13 s (192 k-points) and 19 s (540 k-points) on 16 vCPUs (AMD EPYC).", "r²SCAN single point with band energies (8 atoms, 240 k-points, bands at 172 k-points): 15 s on 16 vCPUs (AMD EPYC).", "Together these used 19 vCPU-minutes."]}}